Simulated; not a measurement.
{"formula": "GaAs", "space_group": "F-43m", "property": "point defect", "of": {"defect": "In on Ga's site"}, "method": {"name": "DD-RSH-CAM supercell at one k-point, with the atoms relaxed from where r²SCAN left them after a search in PBEsol, and corrected for its size, with r²SCAN's changes of energy in a larger supercell of 128 atoms", "program": "VASP 6.6.1, with our DFT code for the band gap and the permittivities, and pydefect 0.10.1 for the correction", "known_error": "This sort of defect wasn't checked systematically, but donors' levels deeper than 0.1 eV were 0.4 eV from measured ones on average, and anion vacancies' 0.2 eV; those tests had no larger supercell and no relaxation in the hybrid. This method failed a later check on impurities of many sorts, though it would have passed without the cases in Ge. It missed 6 of 24 measured levels, and we allowed at most a fifth. With each missed one put at a band edge, it was off by 19% of the gap on average, and a guess of mid-gap by 28%. That leaves out 82 more, which it hadn't settled or hadn't been run for. Of the 17 in hosts other than Ge it missed 3, and was off by 14%, against that guess's 25%."}, "notes": ["VASP then relaxed the perfect cell and one of the defect's structures in DD-RSH-CAM, on the same lattice. The perfect cell's atoms hardly moved. The valence-band top is the perfect cell's highest level, moved by r²SCAN's step from its k-point to the true top, and the gap of 1.5 eV is DD-RSH-CAM's by our DFT code. DD-RSH-CAM's share of exact exchange falls from 100% at short range to 9% at long range, which is the inverse of the crystal's electronic permittivity, and is half way between at 0.4 Å.", "An electron that might trap itself beside it wasn't sought. Only the nearest neighbours are listed, so longer bonds may be left out."], "structure": {"cell": {"a": 5.666}, "sites": [["Ga", "4a", 0, 0, 0], ["As", "4c", 0.25, 0.25, 0.25]], "relaxed_in": "r²SCAN", "starting_structure": "a measured one from the Crystallography Open Database"}, "values": {"host_band_gap_eV": 1.53, "stable_charges": [0], "transition_levels": []}, "ground_state": {"method": "r²SCAN", "program": "our DFT code", "energy_above_hull_meV_per_atom": 0, "magnetic_order": "none"}, "notes_on_the_results": {"notes": ["Charges from +2 to −2 were calculated, in a supercell of 54 atoms whose images lie 12.0 Å apart. There, at one mean-value k-point, away from Γ, VASP relaxed 14 defect structures with PBEsol, and then, with r²SCAN, the best at each charge that the defect held. A relaxation stops, often at its first step in the second functional, once it is predicted to gain under 4 meV more in the first or 8 meV in the second, and that gain is counted. One that runs out of steps may have up to 50 meV left. The size correction (after Kumagai and Oba) uses a static permittivity of 13.6.", "With r²SCAN, VASP also relaxed the states that are stable or nearly so in a larger supercell, of 128 atoms whose images lie 16.0 Å apart, and corrected them likewise. That changed their energies by −0.03 eV at 0. DD-RSH-CAM wasn't run in that cell, and its energies at those charges are given the same changes.", "The defect is neutral at every Fermi level, with no level found in the gap. No positive state was found to be stable in the gap. No negative state was found to be stable in the gap.", "Counting from the valence-band top, the study from r²SCAN's energies, in HSE06's gap of 1.4 eV, has no level in the gap.", "At a charge of 0, it has 4 As at 2.58 Å, where Ga had 4 As at 2.45 Å.", "The defect's own relaxation in DD-RSH-CAM gained 0.00 eV at 0.", "The functionals r²SCAN, HSE06 and DD-RSH-CAM agree that this defect stays neutral, with no donor or acceptor level. These results aren't independent: each hybrid starts from r²SCAN's structures and spins and tries no other charge, and r²SCAN takes HSE06's band edges.", "Across a series of dopants on Ga's site in this crystal, r²SCAN, HSE06 and DD-RSH-CAM mostly agree on the trend of the levels that all three give as values. Among 19 dopants, 142 pairs of those levels have the same charges and lie at least 5% of the gap apart in some functional, and all three put 128 of these pairs in the same order. That leaves out any level that one of them doesn't settle, on which they may agree less. On whether a dopant can turn positive, negative, both or neither anywhere in the gap, they agree for 26 of the 29 whose stable charges all three give.", "The remaining notes are on the crystal's structure and ground state.", "At its size, the gap in r²SCAN is typically 20 to 40% too narrow, by our tests, and can be under half the real one."]}, "run_times": {"this_property": ["Our DFT code, r²SCAN DFPT permittivity and Born charges with their ground state (2 atoms, 8×8×8 k-mesh, further k-points of its own for the field's response): 8 s on 4 vCPUs (Intel Xeon).", "Our DFT code, RPA@r²SCAN dielectric matrix at one q-point with its ground state (2 atoms, 2×2×2 k-mesh, 408 empty bands, 150 eV screening cutoff): 3 s on 4 vCPUs (Intel Xeon).", "Our DFT code, DD-RSH-CAM single point (2 atoms, 7×7×7 k-mesh): 7 s on 16 vCPUs (Intel Xeon).", "Our DFT code, DD-RSH-CAM's screened stand-in single point with band energies (2 atoms, 7×7×7 k-mesh, bands at 1 k-point): 9 s on 16 vCPUs (Intel Xeon).", "Our DFT code, r²SCAN single point (2 atoms, 6×6×6 k-mesh): 3 s on 4 vCPUs (AMD EPYC).", "Our DFT code, HSE06 single point with band energies (2 atoms, 7×7×7 k-mesh, bands at 1 k-point): 8 s on 16 vCPUs (AMD EPYC).", "Our DFT code, r²SCAN single point with band energies (2 atoms, 7×7×7 k-mesh, bands at 4 k-points): 4 s on 4 vCPUs (AMD EPYC).", "Our DFT code, r²SCAN DFPT Γ-point phonons, permittivity and Born charges with their ground state (2 atoms, 8×8×8 k-mesh, further k-points of its own for the field's response): 16 s on 4 vCPUs (Intel Xeon).", "pydefect, finite-size charge corrections, 11 runs: 2 s each on 4 vCPUs, summing to 22 s.", "Its runs, timed or not, include those on the perfect crystal, and the semilocal search for the defect's structures."]}}